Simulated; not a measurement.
{"formula": "CeZnSbO", "space_group": "P4/nmm", "property": "magnetic ground state among collinear orders", "method": {"name": "r²SCAN", "program": "dft", "known_error": "On compounds of Ce, Yb and the actinides in our tests, it told rightly whether a magnet has a net moment or is an antiferromagnet in 29 of 41, and gave moments to 30 of 43 that have no magnetic order."}, "notes": ["The moments are spins alone, and a site's is that within a sphere whose radius is about 0.4 of its atom's shortest bond.", "The values with spin–orbit coupling rest on a further run, with no atom moved and the spins started along c. All the others leave it out. A small change in Ce's spin doesn't show that the coupling matters little.", "The polarisation is averaged over about 0.1 eV.", "r²SCAN leaves the 4f electron of trivalent Ce at the Fermi level, which can make an insulator a metal. A partly filled 4f shell has several states in r²SCAN, and a calculation can end in one that is up to 0.1 eV per atom above the lowest.", "r²SCAN can give a metal moments that are too large, or that the real one lacks, and can choose the wrong order.", "The moment on Ce is the spin alone, without the orbital moment, which opposes the spin and is usually larger."], "caution": "Some of these results are doubtful; see the notes after them.", "values": {"magnetic_order": "ferromagnetic", "kind_of_order_is_decided_in_this_method": false, "net_moment_μB_per_formula_unit": 1.0, "magnetisation_T": 0.14, "site_moments_μB": {"Ce": 0.93}, "spin_polarisation_at_fermi_level_percent": 84, "with_spin_orbit": {"sizes_of_spin_moments_μB": {"Ce": 0.92}, "net_spin_moment_μB_per_formula_unit": 0.99}, "without_it_on_the_same_k_points": {"sizes_of_spin_moments_μB": {"Ce": 0.93}, "net_spin_moment_μB_per_formula_unit": 1.0}, "list_of_orders_from_another_structure_or_filling": [{"order": "spins opposed in half of the Ce–Ce pairs at 3.74 Å, half at 4.18 Å and half at 7.85 Å", "energy_meV_per_magnetic_atom": -78}, {"order": "spins opposed in 1/4 of the Ce–Ce pairs at 3.74 Å, half at 4.18 Å and 1/4 at 7.85 Å", "energy_meV_per_magnetic_atom": -77}, {"order": "parallel spins", "energy_meV_per_magnetic_atom": 0}, {"order": "spins opposed in none of the Ce–Ce pairs at 3.74 Å, none at 4.18 Å and all at 7.85 Å", "energy_meV_per_magnetic_atom": 1.7}, {"order": "spins opposed in all of the Ce–Ce pairs at 3.74 Å, none at 4.18 Å and none at 7.85 Å", "energy_meV_per_magnetic_atom": 3.5}]}, "structure": {"origin_choice": 2, "cell": {"a": 4.191, "c": 9.551}, "sites": [["Ce", "2c", 0.25, 0.25, 0.3809], ["Zn", "2a", 0.75, 0.25, 0], ["Sb", "2c", 0.25, 0.25, 0.8199], ["O", "2b", 0.75, 0.25, 0.5]], "relaxed_in": "r²SCAN", "starting_structure": "a calculated one from the Materials Project"}, "ground_state": {"method": "r²SCAN", "program": "dft", "energy_above_hull_meV_per_atom": 0}, "notes_on_the_results": {"notes": ["By their coarse meshes of k-points, the list's energies can be several meV off.", "The magnetic order is undecided, since the lowest states are too close to rank with confidence. One of them has opposed spins and no net moment, and the values are for another.", "This is the lowest state found from eight collinear starts. The list's distances and energies, per Ce, are from rougher runs with fewer k-points, on the structure to which parallel spins first relaxed. With the two compared states relaxed and with the full k-points, the best other state (spins opposed in all of the pairs at 3.74 Å, none at 4.18 Å and all at 7.85 Å) lies 1.8 meV per Ce higher. The list leaves out further states, from +4.1 up.", "Parallel spins gain 84 meV per Ce by a distortion that changes the crystal's symmetry, to which an opposed order led, and the comparison allows for that. Much of that gain may come from another filling of the f orbitals, and not from the atoms' moves.", "A distortion to a lower symmetry strains the crystal by up to 0.4% and shifts atoms by up to 0.03 Å, which is averaged out in the structure that is given. Before that averaging, Ce has 4 O (1 at 2.36, 2 at 2.39 and 1 at 2.40 Å).", "The list is from before parallel spins gained 84 meV per Ce, so its differences hold much of that gain, and aren't couplings of the spins.", "The minority spin has a gap of 0.30 eV, with the Fermi level within 0.05 eV of its upper edge.", "The ground state's bands, in r²SCAN, touch or overlap only slightly, and that functional can close a real gap."]}}